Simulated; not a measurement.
{"formula": "Ca4MgAg3", "space_group": "P4/mmm", "property": "Bader charges", "method": {"name": "r²SCAN, with Bader's analysis of the density", "program": "our DFT code", "known_error": "In our tests on over 100 crystals, our DFT code's and VASP's mean charges of an element differed by 0.01 e in the median, and by about 0.3 e at most, in perchlorates, where our DFT code's match a calculation with all the electrons."}, "notes": ["Sites are numbered by element in the order of the structure's list, and are given only where an element's atoms differ by 0.05 e or more.", "A Bader charge is not an oxidation state: in a salt it's usually smaller, and in an alloy it also counts how the atoms share the space.", "Our own script averages the atoms' charges, and gives any maximum of the density on a bond between two like atoms of a non-metal or metalloid to those atoms.", "Electrons between the atoms, as in an electride, count as an atom's unless the density has a maximum there."], "values": {"mean_charges_e": {"Ca": 1.3, "Mg": -0.57, "Ag": -1.54}, "charges_of_unlike_sites_e": {"Ag1": -1.59, "Ag2": -1.66, "Ag3": -1.37}, "mean_basin_volumes_Å3": {"Ca": 15.9, "Mg": 32.1, "Ag": 38.4}}, "structure": {"cell": {"a": 5.27, "c": 7.593}, "sites": [["Ca", "4i", 0, 0.5, 0.2608], ["Mg", "1a", 0, 0, 0], ["Ag", "1b", 0, 0, 0.5], ["Ag", "1c", 0.5, 0.5, 0], ["Ag", "1d", 0.5, 0.5, 0.5]], "relaxed_in": "r²SCAN", "starting_structure": "a calculated one from the Alexandria database"}, "ground_state": {"method": "r²SCAN", "program": "our DFT code", "energy_above_hull_meV_per_atom": 68, "magnetic_order": "none"}, "run_times": {"this_property": ["Our DFT code, r²SCAN single point with Bader charges (8 atoms, 400 k-points): 18 s on 4 vCPUs (AMD EPYC)."]}}